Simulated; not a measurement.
{"formula": "Mg3Au2Zn2", "space_group": "Cmmm", "property": "relaxed structure and formation energy", "method": {"name": "r²SCAN", "program": "dft", "known_error": "On alloys and other crystals with few anions or none in our tests, it missed measured formation enthalpies by 0.05 eV per atom and volumes by 1.5% on average. Its competing phases and elements may have used any of our builds. Put on one zero, their energies agreed within 0.13 meV per atom in nine of ten, but about one magnetic run in fifty ended in another state."}, "notes": ["A learned potential took the relaxation's first steps, and DFT finished it. No distortion of lower symmetry was looked for, except any that an order of spins or orbitals brings, so the crystal may be unstable against one.", "The values with spin–orbit coupling rest on a further run, with no atom moved. All the others leave it out.", "The hull is built from a list of measured and predicted phases of these elements, in the same method. Most of those were relaxed by a learned potential and then loosely by DFT, which in a few left the potential's cell as it was.", "In our tests the cohesive energies of 22 transition metals missed by 0.4 eV per atom on average, and a compound carries its elements' errors in proportion.", "The states at the Fermi level are averaged over about 0.1 eV.", "A label such as Mg1 counts that element's sites, in the structure's order.", "The formation energy is relative to hcp Mg, fcc Au and hcp Zn.", "Our list of phases has no other structure of this formula, so none was compared."], "values": {"formation_energy_eV_per_atom": -0.346, "energy_above_hull_meV_per_atom": 74, "cohesive_energy_eV_per_atom": 2.48, "band_gap_eV": 0.0, "states_at_fermi_level_per_eV_per_atom": 0.28, "unenhanced_sommerfeld_coefficient_mJ_per_K2_per_mol_of_atoms": 0.65, "density_g_per_cm3": 8.28, "volume_Å3_per_atom": 17.12, "magnetic_order": "none", "formation_energy_with_spin_orbit_eV_per_atom": -0.355, "band_gap_with_spin_orbit_eV": 0.0, "states_at_fermi_level_with_spin_orbit_per_eV_per_atom": 0.28, "dimensions_of_bonding": 3, "is_polar": false, "nearest_neighbours_Å": {"Zn–Zn": 2.44, "Au–Zn": 2.64, "Mg–Zn": 2.81, "Mg–Mg": 2.93}, "neighbours": {"Mg1": "4 Mg (2 at 2.93 and 2 at 3.09 Å) and 8 Au at 2.94 Å [cuboctahedron]", "Mg2": "6 Zn (4 at 2.81 and 2 at 2.96 Å), 3 Mg (1 at 2.93 and 2 at 3.09 Å) and 4 Au at 2.94 Å", "Au": "1 Zn at 2.64 Å, 3 Au (1 at 2.93 and 2 at 3.09 Å) and 8 Mg at 2.94 Å [cuboctahedron]", "Zn": "4 Zn (2 at 2.44 and 2 at 3.09 Å), 1 Au at 2.64 Å and 6 Mg (4 at 2.81 and 2 at 2.96 Å)"}, "lowest_mixture_of_other_formulas": [{"formula": "Mg2AuZn3", "space_group": "R-3m", "share_of_atoms": 0.571, "formation_energy_eV_per_atom": -0.299, "structure_is_by_analogy": true}, {"formula": "MgAu", "space_group": "Pm-3m", "share_of_atoms": 0.238, "formation_energy_eV_per_atom": -0.61, "structure_is_from": "the Materials Project"}, {"formula": "Mg5Au3", "space_group": "I4/mcm", "share_of_atoms": 0.191, "formation_energy_eV_per_atom": -0.542, "structure_is_from": "Alexandria"}], "energy_above_that_mixture_meV_per_atom": 74}, "structure": {"cell": {"a": 4.062, "b": 19.103, "c": 3.089}, "sites": [["Mg", "2a", 0, 0, 0], ["Mg", "4i", 0, 0.1533, 0], ["Au", "4j", 0, 0.4233, 0.5], ["Zn", "4j", 0, 0.2852, 0.5]], "relaxed_in": "r²SCAN", "before_relaxation": {"source": "a calculated one from the Alexandria database", "space_group": "Cmmm", "cell": {"a": 4.031, "b": 19.7, "c": 3.132}, "sites": [["Mg", "2a", 0, 0, 0], ["Mg", "4i", 0, 0.1513, 0], ["Au", "4j", 0, 0.4233, 0.5], ["Zn", "4j", 0, 0.2859, 0.5]]}}, "notes_on_the_results": {"notes": ["No lower state came from starting with parallel spins."]}, "run_times": {"relaxation_and_ground_state": ["The learned potential PET-MAD, first guess at the structure, which DFT may not use (7 atoms): 10 s on 4 vCPUs (AMD EPYC).", "r²SCAN single point, 5 runs (7 atoms): from 8 s (280 k-points, light settings) to 24 s (720 k-points) on 4 vCPUs, summing to 74 s.", "r²SCAN relaxation, 2 runs (7 atoms): 8 s (324 k-points, 6 steps) and 12 s (720 k-points, 4 steps) on 16 vCPUs (AMD EPYC).", "r²SCAN single point with band energies (7 atoms, 440 k-points, bands at 317 k-points): 8 s on 16 vCPUs (AMD EPYC).", "r²SCAN single point with density of states (7 atoms, 196 k-points, 1,568-point k-mesh for the density of states): 22 s on 4 vCPUs (AMD EPYC).", "r²SCAN+SOC single point with density of states (7 atoms, 196 k-points, 1,568-point k-mesh for the density of states): 21 s on 16 vCPUs (AMD EPYC).", "Together these used 20 vCPU-minutes."]}}